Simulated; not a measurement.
{"formula": "VWB2", "space_group": "Pmc2_1", "property": "Bader charges", "method": {"name": "r²SCAN, with Bader's analysis of the density", "program": "our DFT code", "known_error": "In our tests on over 100 crystals, our DFT code's and VASP's mean charges of an element differed by 0.01 e in the median, and by about 0.3 e at most, in perchlorates, where our DFT code's match a calculation with all the electrons."}, "notes": ["Sites are numbered by element in the order of the structure's list, and are given only where an element's atoms differ by 0.05 e or more.", "A Bader charge is not an oxidation state: in a salt it's usually smaller, and in an alloy it also counts how the atoms share the space.", "Our own script averages the atoms' charges, and gives any maximum of the density on a bond between two like atoms of a non-metal or metalloid to those atoms.", "Electrons between the atoms, as in an electride, count as an atom's unless the density has a maximum there.", "The values leave out spin–orbit coupling."], "caution": "The crystal's structure or ground state is in some doubt; see the notes after the results.", "structure": {"cell": {"a": 3.038, "b": 4.41, "c": 5.781}, "sites": [["V", "2a", 0, 0.1297, 0], ["W", "2b", 0.5, 0.3696, 0.3493], ["B", "2a", 0, 0.3456, 0.6433], ["B", "2b", 0.5, 0.1334, 0.7122]], "relaxed_in": "r²SCAN", "starting_structure": "a calculated one from the Alexandria database"}, "values": {"mean_charges_e": {"V": 1.18, "W": 0.7, "B": -0.94}, "charges_of_unlike_sites_e": {"B1": -0.97, "B2": -0.92}, "mean_basin_volumes_Å3": {"V": 8.5, "W": 13.4, "B": 8.4}}, "ground_state": {"method": "r²SCAN", "program": "our DFT code", "energy_above_hull_meV_per_atom": 14, "magnetic_order": "none"}, "notes_on_the_results": {"notes": ["The remaining notes are on the crystal's structure and ground state.", "The crystal lies 14 meV per atom above another structure of this formula, one built by analogy with a form of NbWB₂, in space group Amm2."]}, "run_times": {"this_property": ["Our DFT code, r²SCAN single point with Bader charges (8 atoms, 1,056 k-points): 38 s on 4 vCPUs (AMD EPYC)."]}}